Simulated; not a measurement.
{"reaction": "AuMe(N2) → AuMe + N2", "what": "Loss of N2 from (dinitrogen)(methyl)gold as a neutral molecule, in the gas", "ligands": {"Me": "methyl", "N2": "dinitrogen"}, "about": "Each species is calculated as one uncharged molecule in vacuum, in its lowest form found, whatever its form in a real solid, liquid or vapour. Molecules are chosen to fill series, and some have never been made.", "series": ["Loss of L from AuMeL as a neutral molecule, in the gas"], "method": {"program": "The DFT code, in Gaussian basis sets, with all electrons and scalar relativity (X2C).", "structures": "Shapes, conformers and spins were searched with the learned potential OrbMol-v2. The lowest few of each spin were then relaxed in PBE0-D3(BJ), which also gave the harmonic vibrations. That used x2c-TZVPPall on C and H, and the energies' basis on other atoms.", "energies": "Single points on those structures, each with a search for lower electronic states, in x2c-TZVPPall (quadruple zeta from K on) with added diffuse functions, and with no counterpoise correction. Open shells are unrestricted, and so is a singlet where that lowers it. Each species has the spin that is lowest in ωB97M-V, which is the main method. ωB97M(2) is a double hybrid. Its second-order term can fail badly for a partly filled d shell, above all in the first row.", "CCSD(T)": "On restricted Hartree–Fock orbitals, in x2c-TZVPPall, plus MP2's change on going to x2c-QZVPPall with added diffuse functions. Hf to Hg instead have cc-pwCVTZ-PP and cc-pwCVQZ-PP, with core potentials. The valence is correlated, with any shells just under it, and the rest is frozen. It isn't extrapolated to a complete basis.", "thermal_terms": "An ideal gas at 1 bar, of rigid rotors with PBE0-D3(BJ)'s unscaled harmonic vibrations. The entropy of modes under about 100 cm⁻¹ is damped by Grimme's formula. Only one conformer counts, so entropies and free energies of floppy molecules are rough. All the methods share these terms, and the spin–orbit shift.", "charges_and_bond_orders": "Intrinsic charges and spin populations come from the DFT code's own form of intrinsic atomic orbitals, and bond orders are Wiberg–Mayer indices in similar orbitals.", "spin_orbit_coupling": "Its shift is that of self-consistent two-component PBE0, in a triple-zeta basis with spin–orbit core potentials on heavy atoms. A light degenerate radical has its first-order lowering instead, and a free F, Cl or Br atom has its hydride's shift plus that lowering (an atom's from the DFT code's built-in PBE atom)."}, "check_against_measurements": "On 25 measured binding enthalpies of neutral ligands (mostly CO on transition metals, and amines and ethers on group 13), ωB97M-V is off by a mean of 13 kJ/mol (12%), and misses the marks that were set beforehand. Its changes between like molecules are 52% off, and 23 of the 27 clear ones have the right sign. The other methods' mean errors are PBE0-D3(BJ) 14% (a miss), r²SCAN-D4 17% (a miss), ωB97M(2) 27% (a miss), CCSD(T) 9.9% on 18. CCSD(T)'s leaves out 2 cases with a free Cu atom or opposed spins, withheld by a rule made after this check showed that such values can be far off.", "check_of_the_search": "Of 139 random reactions that were searched again, with 2.5 times the effort and other random starts, 0 of 263 species and 2 of 32 saddles came out over 4 kJ/mol lower. The largest fall in a barrier was 41 kJ/mol (13%). The reaction enthalpies moved by a mean of 0.1 kJ/mol (0.04%). That leaves out 1 whose repeat hadn't ended.", "products_less_reactants": {"enthalpy_at_298_K_kJ_per_mol": {"ωB97M-V": 54.3, "PBE0-D3(BJ)": 62.3, "r²SCAN-D4": 70.3, "ωB97M(2)": 60.4, "CCSD(T)": 48.9}, "agreement": "The 5 values agree on its sign. They span 21 kJ/mol, or 39% of ωB97M-V's.", "its_parts_kJ_per_mol": {"ωB97M-V electronic energy": 55.9, "spin–orbit shift": 2.9, "PBE0-D3(BJ) zero-point energy": -6.0, "heating to 298 K": 1.5}, "PBE0-D3(BJ)_entropy_at_298_K_J_per_mol_K": 134, "ωB97M-V_Gibbs_energy_at_1_bar_kJ_per_mol": {"298 K": 14, "500 K": -14, "700 K": -41}, "D3(BJ)_dispersion's_part_of_PBE0's_value_kJ_per_mol": 4.2}, "the_broken_bond_in_PBE0-D3(BJ)": {"ligand": "N2", "distances_Å": {"Au–N": 2.036}, "bond_order": 0.34, "relaxed_force_constant_N_per_m": 123, "ligand's_intrinsic_charge_e": 0.02, "ligand's_Bader_charge_e": -0.02, "electronic_energy_to_part_the_unrelaxed_fragments_kJ_per_mol": 66, "their_relaxation_afterwards_kJ_per_mol": {"the rest": -2, "the ligand": 0}}, "ceilings_on_the_rate": {"method": "A rough ceiling, as no path was searched: the equilibrium constant, times the rate at which the two products would rejoin if every collision of hard spheres 5 Å across did so, and at most kT/h. A barrier to rejoining, a change of spin or the need to line up makes the real rate lower, perhaps by powers of ten. It's the forward rate alone, in the high-pressure limit, so a small molecule at a reactor's pressure can be far slower, and a surface far faster. The rates aren't checked against measurements, and an error of 10 kJ/mol changes one 8-fold at 300 °C. The methods share their entropies, whose error can be tenfold too, and isn't in the spread.", "200 °C": {"log10_of_the_rate_per_s": {"ωB97M-V": 11.0, "PBE0-D3(BJ)": 10.1, "r²SCAN-D4": 9.2, "ωB97M(2)": 10.3, "CCSD(T)": 11.6}, "spread_across_methods_in_powers_of_ten": 2.4, "in_ωB97M-V": {"set_by": "the products' parting", "ΔH_kJ_per_mol": 53, "log10_of_the_prefactor_of_exp(−ΔH/RT)_per_s": 16.8}}, "300 °C": {"log10_of_the_rate_per_s": {"ωB97M-V": 12.0, "PBE0-D3(BJ)": 11.3, "r²SCAN-D4": 10.5, "ωB97M(2)": 11.4, "CCSD(T)": 12.5}, "spread_across_methods_in_powers_of_ten": 1.9, "in_ωB97M-V": {"set_by": "the products' parting", "ΔH_kJ_per_mol": 52, "log10_of_the_prefactor_of_exp(−ΔH/RT)_per_s": 16.7}}, "400 °C": {"log10_of_the_rate_per_s": {"ωB97M-V": 12.7, "PBE0-D3(BJ)": 12.1, "r²SCAN-D4": 11.4, "ωB97M(2)": 12.2, "CCSD(T)": 13.1}, "spread_across_methods_in_powers_of_ten": 1.7, "in_ωB97M-V": {"set_by": "the products' parting", "ΔH_kJ_per_mol": 50, "log10_of_the_prefactor_of_exp(−ΔH/RT)_per_s": 16.6}}}, "species": [{"species": "AuMe(N2)", "name": "(dinitrogen)(methyl)gold", "formula": "CH3AuN2", "spin": "singlet", "starts_relaxed": {"by the learned potential": 40, "by DFT, until clearly higher": 4}, "in_PBE0-D3(BJ)": {"bonds_to_the_centre": [{"ligand": "Me", "count": 1, "distances_Å": {"Au–C": 2.008}, "bond_order": 0.83, "relaxed_force_constant_N_per_m": 280, "ligand's_intrinsic_charge_e": -0.36}, {"ligand": "N2", "count": 1, "distances_Å": {"Au–N": 2.036}, "bond_order": 0.34, "relaxed_force_constant_N_per_m": 123, "ligand's_intrinsic_charge_e": 0.02}], "angles_degrees": {"C–Au–N": [180]}, "centre's_charge_e": {"intrinsic": 0.34, "Bader": 0.19}, "dipole_moment_D": 1.92, "highest_filled_level_eV": -7.23, "orbital_gap_eV": 5.49, "zero_point_energy_kJ_per_mol": 114.5, "entropy_at_298_K_J_per_mol_K": 316, "strongest_harmonic_infrared_bands_[cm⁻¹,km/mol]": [[320, 7], [788, 40], [2431, 84], [3042, 21], [3127, 13]], "atoms_Å": "Au 0.000 0.000 0.000; C -0.414 1.267 -1.503; H -1.464 1.565 -1.471; H -0.217 0.791 -2.466; H 0.205 2.163 -1.425; N 0.418 -1.283 1.525; N 0.642 -1.970 2.344"}}, {"species": "AuMe", "name": "methylgold", "formula": "CH3Au", "spin": "singlet", "spins_tried": ["singlet", "triplet"], "starts_relaxed": {"by the learned potential": 22, "by DFT, until clearly higher": 10}, "in_PBE0-D3(BJ)": {"bonds_to_the_centre": [{"ligand": "Me", "count": 1, "distances_Å": {"Au–C": 2.001}, "bond_order": 1.03, "relaxed_force_constant_N_per_m": 252, "ligand's_intrinsic_charge_e": -0.14}], "centre's_charge_e": {"intrinsic": 0.14, "Bader": -0.01}, "dipole_moment_D": 0.39, "highest_filled_level_eV": -7.04, "orbital_gap_eV": 4.98, "zero_point_energy_kJ_per_mol": 93.6, "entropy_at_298_K_J_per_mol_K": 258, "strongest_harmonic_infrared_bands_[cm⁻¹,km/mol]": [[801, 59], [1202, 40], [1441, 2], [3059, 10], [3169, 2]], "atoms_Å": "Au 0.000 0.000 0.000; C -0.574 1.166 -1.521; H -1.550 1.582 -1.271; H -0.629 0.545 -2.413; H 0.170 1.953 -1.635"}}, {"species": "N2", "name": "nitrogen", "formula": "N2", "smiles": "N#N", "spin": "singlet"}], "run_times": ["search over shapes, conformers and spins, with the learned potential OrbMol-v2, 3 runs (2 to 7 atoms): 12 to 41 s each on 4 vCPUs (AMD EPYC).", "PBE0-D3(BJ) relaxations and vibrations, in the DFT code, 3 runs (2 to 7 atoms): 4 to 449 s each on 4 vCPUs (AMD EPYC).", "single points in four functionals, with PBE0's charges and bond orders, in the DFT code, 3 runs (2 to 7 atoms): 9 to 108 s each on 4 vCPUs (AMD EPYC).", "PBE0 single points without and with spin–orbit coupling, in the DFT code, 3 runs (2 to 7 atoms): 3 to 11 s each on 4 vCPUs (AMD EPYC).", "CCSD(T) in a triple-zeta basis, and MP2 in a quadruple-zeta one, in the DFT code, 2 runs (5 to 7 atoms): 19 to 51 s each on 8 vCPUs (AMD EPYC).", "CCSD(T) in a triple-zeta basis, and MP2 in a quadruple-zeta one, in the DFT code (2 atoms): 3 s on 4 vCPUs (AMD EPYC).", "PBE0-D3(BJ) single points of the two unrelaxed fragments, in the DFT code (5 atoms): 13 s on 4 vCPUs (AMD EPYC)."]}